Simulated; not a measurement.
{"formula": "C16H14N4O", "space_group": "P2_1", "property": "electric field gradients and quadrupole couplings", "method": {"name": "r²SCAN+rVV10", "program": "dft", "known_error": "In our tests on 74 crystals, 83 quadrupole couplings of various elements lay typically 10% from the measured ones, and within 25% four times in five, though small ones can be far off."}, "notes": ["The gradients are for atoms at rest. Vzz is the tensor's principal value of largest size. A coupling is the size of eQVzz/h, for the isotope's tabulated quadrupole moment Q (Stone, IAEA, INDC(NDS)-0833, 2021). A site's number counts its element's sites in the structure's order.", "Our tests had no ²H, and no ¹⁴N in a molecule. Where water or a CH₃, NH₃ or NH₄ group turns, a measured coupling is an average, and can be far smaller.", "The remaining notes are on the crystal's structure and ground state.", "In a crystal of molecules, the gap in r²SCAN+rVV10 was typically 35 to 45% narrower than by G₀W₀ in our tests."], "caution": "Some of these results are doubtful; see the notes after them.", "structure": {"cell": {"a": 9.132, "b": 7.475, "c": 9.751, "beta": 95.36}, "sites": [["C", "2a", 0.0458, 0, 0.4648], ["C", "2a", 0.0771, 0.1585, 0.8802], ["C", "2a", 0.1048, 0.0922, 0.3609], ["C", "2a", 0.1132, 0.2665, 0.9949], ["C", "2a", 0.1369, 0.929, 0.7085], ["C", "2a", 0.1743, 0.7461, 0.132], ["C", "2a", 0.1825, 0.0424, 0.8331], ["C", "2a", 0.2342, 0.1702, 0.4241], ["C", "2a", 0.2546, 0.2587, 0.0618], ["C", "2a", 0.3107, 0.7087, 0.2144], ["C", "2a", 0.3125, 0.5135, 0.7573], ["C", "2a", 0.3172, 0.7263, 0.6012], ["C", "2a", 0.3215, 0.034, 0.9033], ["C", "2a", 0.3588, 0.1422, 0.0174], ["C", "2a", 0.3744, 0.56, 0.6357], ["C", "2a", 0.4266, 0.6776, 0.2793], ["H", "2a", 0.0529, 0.4204, 0.5342], ["H", "2a", 0.0238, 0.8839, 0.7132], ["H", "2a", 0.0331, 0.3574, 0.0312], ["H", "2a", 0.0584, 0.1025, 0.2555], ["H", "2a", 0.1536, 0.8905, 0.1295], ["H", "2a", 0.1799, 0.6995, 0.0258], ["H", "2a", 0.2828, 0.3465, 0.1489], ["H", "2a", 0.3131, 0.2549, 0.3794], ["H", "2a", 0.3285, 0.3932, 0.8181], ["H", "2a", 0.3304, 0.8121, 0.5145], ["H", "2a", 0.4017, 0.9416, 0.8686], ["H", "2a", 0.4498, 0.4838, 0.5805], ["H", "2a", 0.4683, 0.1348, 0.0705], ["H", "2a", 0.4679, 0.1538, 0.665], ["O", "2a", 0.0571, 0.6549, 0.1926], ["N", "2a", 0.1376, 0.0269, 0.5806], ["N", "2a", 0.2233, 0.6415, 0.7961], ["N", "2a", 0.2285, 0.7701, 0.6999], ["N", "2a", 0.2546, 0.1294, 0.5572]], "relaxed_in": "r²SCAN+rVV10", "starting_structure": "a measured one from the Crystallography Open Database"}, "values": {"sites": {"C1": {"Vzz_1e21_V_per_m2": -2.67, "asymmetry": 0.19}, "C2": {"Vzz_1e21_V_per_m2": -3.4, "asymmetry": 0.19}, "C3": {"Vzz_1e21_V_per_m2": 1.61, "asymmetry": 0.34}, "C4": {"Vzz_1e21_V_per_m2": 1.93, "asymmetry": 0.32}, "C5": {"Vzz_1e21_V_per_m2": -3.35, "asymmetry": 0.76}, "C6": {"Vzz_1e21_V_per_m2": 4.31, "asymmetry": 0.46}, "C7": {"Vzz_1e21_V_per_m2": -1.5, "asymmetry": 0.6}, "C8": {"Vzz_1e21_V_per_m2": 1.87, "asymmetry": 0.96}, "C9": {"Vzz_1e21_V_per_m2": 3.12, "asymmetry": 0.13}, "C10": {"Vzz_1e21_V_per_m2": -2.37, "asymmetry": 0.25}, "C11": {"Vzz_1e21_V_per_m2": -2.03, "asymmetry": 0.91}, "C12": {"Vzz_1e21_V_per_m2": -2.65, "asymmetry": 0.05}, "C13": {"Vzz_1e21_V_per_m2": 3.08, "asymmetry": 0.15}, "C14": {"Vzz_1e21_V_per_m2": 2.57, "asymmetry": 0.05}, "C15": {"Vzz_1e21_V_per_m2": 1.45, "asymmetry": 0.16}, "C16": {"Vzz_1e21_V_per_m2": -2.85, "asymmetry": 0.45}, "H1": {"Vzz_1e21_V_per_m2": 2.88, "asymmetry": 0.08, "isotope": "2H", "quadrupole_coupling_size_MHz": 0.199, "highest_NQR_line_MHz": 0.154}, "H2": {"Vzz_1e21_V_per_m2": 2.58, "asymmetry": 0.04, "isotope": "2H", "quadrupole_coupling_size_MHz": 0.178, "highest_NQR_line_MHz": 0.135}, "H3": {"Vzz_1e21_V_per_m2": 2.92, "asymmetry": 0.09, "isotope": "2H", "quadrupole_coupling_size_MHz": 0.202, "highest_NQR_line_MHz": 0.156}, "H4": {"Vzz_1e21_V_per_m2": 2.96, "asymmetry": 0.04, "isotope": "2H", "quadrupole_coupling_size_MHz": 0.205, "highest_NQR_line_MHz": 0.155}, "H5": {"Vzz_1e21_V_per_m2": 2.63, "asymmetry": 0.07, "isotope": "2H", "quadrupole_coupling_size_MHz": 0.182, "highest_NQR_line_MHz": 0.139}, "H6": {"Vzz_1e21_V_per_m2": 2.39, "asymmetry": 0.07, "isotope": "2H", "quadrupole_coupling_size_MHz": 0.165, "highest_NQR_line_MHz": 0.127}, "H7": {"Vzz_1e21_V_per_m2": 2.84, "asymmetry": 0.06, "isotope": "2H", "quadrupole_coupling_size_MHz": 0.196, "highest_NQR_line_MHz": 0.15}, "H8": {"Vzz_1e21_V_per_m2": 2.93, "asymmetry": 0.08, "isotope": "2H", "quadrupole_coupling_size_MHz": 0.203, "highest_NQR_line_MHz": 0.156}, "H9": {"Vzz_1e21_V_per_m2": 2.92, "asymmetry": 0.07, "isotope": "2H", "quadrupole_coupling_size_MHz": 0.202, "highest_NQR_line_MHz": 0.155}, "H10": {"Vzz_1e21_V_per_m2": 2.94, "asymmetry": 0.09, "isotope": "2H", "quadrupole_coupling_size_MHz": 0.203, "highest_NQR_line_MHz": 0.157}, "H11": {"Vzz_1e21_V_per_m2": 2.88, "asymmetry": 0.06, "isotope": "2H", "quadrupole_coupling_size_MHz": 0.199, "highest_NQR_line_MHz": 0.152}, "H12": {"Vzz_1e21_V_per_m2": 3.06, "asymmetry": 0.06, "isotope": "2H", "quadrupole_coupling_size_MHz": 0.211, "highest_NQR_line_MHz": 0.162}, "H13": {"Vzz_1e21_V_per_m2": 2.88, "asymmetry": 0.08, "isotope": "2H", "quadrupole_coupling_size_MHz": 0.199, "highest_NQR_line_MHz": 0.153}, "H14": {"Vzz_1e21_V_per_m2": 2.76, "asymmetry": 0.01, "isotope": "2H", "quadrupole_coupling_size_MHz": 0.191, "highest_NQR_line_MHz": 0.144}, "O": {"Vzz_1e21_V_per_m2": 17.4, "asymmetry": 0.72, "isotope": "17O", "quadrupole_coupling_size_MHz": 10.8, "highest_NQR_line_MHz": 2.98}, "N1": {"Vzz_1e21_V_per_m2": -7.37, "asymmetry": 0.4, "Vzz_axis": "at 87° to its shortest bond (to N)", "isotope": "14N", "quadrupole_coupling_size_MHz": 3.64, "highest_NQR_line_MHz": 3.1}, "N2": {"Vzz_1e21_V_per_m2": -8.52, "asymmetry": 0.9, "Vzz_axis": "at 34° to its shortest bond (to C)", "isotope": "14N", "quadrupole_coupling_size_MHz": 4.21, "highest_NQR_line_MHz": 4.11}, "N3": {"Vzz_1e21_V_per_m2": -7.31, "asymmetry": 0.34, "Vzz_axis": "at 90° to its shortest bond (to N)", "isotope": "14N", "quadrupole_coupling_size_MHz": 3.61, "highest_NQR_line_MHz": 3.01}, "N4": {"Vzz_1e21_V_per_m2": -8.64, "asymmetry": 0.85, "Vzz_axis": "at 34° to its shortest bond (to C)", "isotope": "14N", "quadrupole_coupling_size_MHz": 4.27, "highest_NQR_line_MHz": 4.11}}}, "ground_state": {"method": "r²SCAN+rVV10", "program": "dft", "energy_above_hull_meV_per_atom": 327, "magnetic_order": "none"}, "notes_on_the_results": {"notes": ["By Löwdin's projections, N1's p orbital along the axis of Vzz holds 1.50 electrons, and the two across it 1.13 each on average; N2's p orbital along the axis of Vzz holds 1.54 electrons, and the two across it 1.13 each on average; N4's p orbital along the axis of Vzz holds 1.53 electrons, and the two across it 1.13 each on average. These counts move charge from anions to cations, so they compare only between sites with like neighbours, and to about 0.03 electron. In our tests such counts followed large changes of a gradient, but not always those of about 10%.", "Where the asymmetry is near 1, Vzz's sign and axis say little."]}, "run_times": {"this_property": ["r²SCAN+rVV10 single point with electric field gradients (70 atoms, 75 k-points): 42 s on 16 vCPUs (AMD EPYC).", "r²SCAN+rVV10 single point (70 atoms, 75 k-points): 55 s on 16 vCPUs (AMD EPYC).", "Together these used 26 vCPU-minutes."]}}